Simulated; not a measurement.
{"formula": "SrHfGeO5", "space_group": "C2/c", "property": "Bader charges", "method": {"name": "r²SCAN, with Bader's analysis of the density", "program": "our DFT code", "known_error": "In our tests on over 100 crystals, our DFT code's and VASP's mean charges of an element differed by 0.01 e in the median, and by about 0.3 e at most, in perchlorates, where our DFT code's match a calculation with all the electrons."}, "notes": ["A Bader charge is not an oxidation state: in a salt it's usually smaller, and in an alloy it also counts how the atoms share the space.", "Our own script averages the atoms' charges, and gives any maximum of the density on a bond between two like atoms of a non-metal or metalloid to those atoms.", "The values leave out spin–orbit coupling.", "The remaining notes are on the crystal's structure and ground state.", "The gap in r²SCAN is typically 20 to 30% too narrow, by our tests."], "values": {"mean_charges_e": {"Sr": 1.66, "Hf": 2.74, "Ge": 2.46, "O": -1.37}, "mean_basin_volumes_Å3": {"Sr": 17.0, "Hf": 9.9, "Ge": 8.0, "O": 15.4}}, "structure": {"cell": {"a": 6.971, "b": 9.315, "c": 7.512, "beta": 113.49}, "sites": [["Sr", "4e", 0, 0.3304, 0.25], ["Hf", "4a", 0, 0, 0], ["Ge", "4e", 0, 0.6827, 0.25], ["O", "4e", 0, 0.074, 0.25], ["O", "8f", 0.1006, 0.2095, 0.6143], ["O", "8f", 0.1856, 0.4344, 0.9128]], "relaxed_in": "r²SCAN", "starting_structure": "a calculated one from the Alexandria database"}, "ground_state": {"method": "r²SCAN", "program": "our DFT code", "energy_above_hull_meV_per_atom": 0, "magnetic_order": "none"}, "run_times": {"this_property": ["Our DFT code, r²SCAN single point with Bader charges (16 atoms, 175 k-points): 10 s on 16 vCPUs (AMD EPYC)."]}}